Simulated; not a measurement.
{"formula": "Sc6Co5Rh", "space_group": "Cmmm", "property": "Bader charges", "method": {"name": "r²SCAN, with Bader's analysis of the density", "program": "our DFT code", "known_error": "In our tests on over 100 crystals, our DFT code's and VASP's mean charges of an element differed by 0.01 e in the median, and by about 0.3 e at most, in perchlorates, where our DFT code's match a calculation with all the electrons."}, "notes": ["Sites are numbered by element in the order of the structure's list, and are given only where an element's atoms differ by 0.05 e or more.", "A Bader charge is not an oxidation state: in a salt it's usually smaller, and in an alloy it also counts how the atoms share the space.", "Our own script averages the atoms' charges, and gives any maximum of the density on a bond between two like atoms of a non-metal or metalloid to those atoms.", "Electrons between the atoms, as in an electride, count as an atom's unless the density has a maximum there.", "The remaining notes are on the crystal's structure and ground state.", "r²SCAN puts the magnetic metals Cr, Fe and Co too low in energy beside many of their compounds, so one that has been made can seem unstable, most of all where that element is among its competing phases.", "r²SCAN can give a metal moments that are too large, or that the real one lacks, and can choose the wrong order."], "caution": "The crystal's structure or ground state is in some doubt; see the notes after the results.", "values": {"mean_charges_e": {"Sc": 1.45, "Co": -1.37, "Rh": -1.87}, "charges_of_unlike_sites_e": {"Co1": -1.3, "Co2": -1.47, "Co3": -1.3}, "mean_basin_volumes_Å3": {"Sc": 10.6, "Co": 20.1, "Rh": 24.2}}, "structure": {"cell": {"a": 4.483, "b": 13.445, "c": 6.249}, "sites": [["Sc", "4k", 0, 0, 0.2466], ["Sc", "8n", 0, 0.3322, 0.2485], ["Co", "2b", 0.5, 0, 0], ["Co", "4i", 0, 0.1661, 0], ["Co", "4j", 0, 0.1666, 0.5], ["Rh", "2c", 0.5, 0, 0.5]], "relaxed_in": "r²SCAN", "starting_structure": "a calculated one from the Alexandria database"}, "ground_state": {"method": "r²SCAN", "program": "our DFT code", "energy_above_hull_meV_per_atom": 4, "magnetic_order": "ferrimagnetic", "kind_of_order_is_decided_in_this_method": false}, "notes_on_the_results": {"notes": ["The remaining notes are on the crystal's structure and ground state.", "The magnetic order is undecided, since the lowest states are too close to rank with confidence."]}, "run_times": {"this_property": ["Our DFT code, r²SCAN single point with Bader charges (12 atoms, 576 k-points, spin-polarised): 63 s on 16 vCPUs (AMD EPYC)."]}}